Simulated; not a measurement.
{"formula": "Li5CuF8", "space_group": "R-3m", "property": "relaxed structure and formation energy", "method": {"name": "r²SCAN", "program": "dft", "known_error": "On oxides and halides in our tests, it missed measured formation enthalpies by 0.07 eV per atom and volumes by 1% on average. Its competing phases and elements may have used any of our builds. Put on one zero, their energies agreed within 0.13 meV per atom in nine of ten, but about one magnetic run in fifty ended in another state."}, "notes": ["A learned potential took the relaxation's first steps, and DFT finished it. No distortion of lower symmetry was looked for, except any that an order of spins or orbitals brings, so the crystal may be unstable against one.", "The hull is built from a list of measured and predicted phases of these elements, in the same method. Most of those were relaxed by a learned potential and then loosely by DFT, which in a few left the potential's cell as it was.", "In our tests the cohesive energies of 22 transition metals missed by 0.4 eV per atom on average, and a compound carries its elements' errors in proportion.", "A label such as Li1 counts that element's sites, in the structure's order.", "The formation energy is relative to bcc Li, fcc Cu and F₂ molecules.", "The relaxed crystal is itself among the listed phases, one from the Materials Project.", "Its gap is called direct or indirect in the zone of the magnetic cell, which is twice as large as the crystal's primitive cell and folds its bands.", "r²SCAN can choose the wrong magnetic order, or give one to a crystal that really has none."], "caution": "Some of these results are doubtful; see the notes after them.", "structure": {"cell": {"a": 5.709, "c": 14.452}, "sites": [["Li", "6c", 0, 0, 0.359], ["Li", "9d", 0.5, 0, 0.5], ["Cu", "3a", 0, 0, 0], ["F", "6c", 0, 0, 0.2338], ["F", "18h", 0.1545, 0.8455, 0.0772]], "relaxed_in": "r²SCAN", "before_relaxation": {"source": "a calculated one from the Materials Project", "space_group": "R-3m", "cell": {"a": 5.683, "c": 14.396}, "sites": [["Li", "6c", 0, 0, 0.3594], ["Li", "9d", 0.5, 0, 0.5], ["Cu", "3a", 0, 0, 0], ["F", "6c", 0, 0, 0.2342], ["F", "18h", 0.1552, 0.8448, 0.0778]]}}, "values": {"formation_energy_eV_per_atom": -2.756, "energy_above_hull_meV_per_atom": 9, "cohesive_energy_eV_per_atom": 4.1, "band_gap_eV": 1.87, "gap_is_direct": false, "least_direct_gap_eV": 1.98, "density_g_per_cm3": 3.06, "volume_Å3_per_atom": 9.71, "magnetic_order": "antiferromagnetic", "kind_of_order_is_decided_in_this_method": true, "net_moment_μB_per_formula_unit": 0.0, "dimensions_of_bonding": 3, "is_polar": false, "nearest_neighbours_Å": {"Li–F": 1.81, "Cu–F": 1.89}, "neighbours": {"Li1": "4 F (1 at 1.81 and 3 at 1.92 Å) [LiF₄ tetrahedron, angles 106 to 113°]", "Li2": "6 F (2 at 1.91 and 4 at 2.05 Å) [LiF₆ octahedron, angles 80 to 100°]", "Cu": "6 F at 1.89 Å [CuF₆ octahedron]", "F1": "4 Li (1 at 1.81 and 3 at 1.91 Å)", "F2": "1 Cu at 1.89 Å and 3 Li (1 at 1.92 and 2 at 2.05 Å)"}, "shortest_distances_of_other_pairs_Å": {"Li–Li": 2.85, "Li–Cu": 2.92}, "lowest_mixture_of_other_formulas": [{"formula": "Li3CuF6", "space_group": "R3", "share_of_atoms": 0.714, "formation_energy_eV_per_atom": -2.603, "structure_is_from": "our own calculations"}, {"formula": "LiF", "space_group": "Fm-3m", "share_of_atoms": 0.286, "formation_energy_eV_per_atom": -3.171, "structure_is_from": "the Materials Project"}], "energy_above_that_mixture_meV_per_atom": 9}, "notes_on_the_results": {"notes": ["Through its 4 F, Li1 shares corners with 9 Li (Li–F–Li 120 to 124°) and 3 Cu. Through its 6 F, Li2 shares edges with 4 Li and 2 Cu, and corners with 6 Li (Li–F–Li 120 to 124°). Through its 6 F, Cu shares edges with 6 Li, and corners with 6 Li.", "Learned potentials relaxed some other structures of this formula and put them higher, and DFT didn't calculate them, so one may still be lower. The nearest is in space group Cmmm, and is estimated to lie about 10 meV per atom higher.", "Without a U, the gap in r²SCAN of a compound with moments on an open d shell can be several times too narrow."]}, "run_times": {"relaxation_and_ground_state": ["The learned potential PET-MAD, first guess at the structure, which DFT may not use (14 atoms): 18 s on 4 vCPUs (AMD EPYC).", "r²SCAN single point, 9 runs: from 3 s (14 atoms, 50 k-points, light settings) to 22 s (28 atoms, 32 k-points, spin-polarised, light settings) on 4 vCPUs, summing to 1.8 min.", "r²SCAN single point (28 atoms, 216 k-points, spin-polarised): 34 s on 16 vCPUs (Intel Xeon).", "r²SCAN relaxation (14 atoms, 4×4×4 k-mesh, spin-polarised, 6 steps): 10 s on 4 vCPUs (AMD EPYC 9R45).", "r²SCAN single point with band energies, 2 runs (28 atoms, 216 k-points, spin-polarised): 11 s (bands at 20 k-points) and 24 s (bands at 97 k-points) on 16 vCPUs (AMD EPYC).", "Together these used 27 vCPU-minutes."]}}